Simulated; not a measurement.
{"formula": "Ti5Si3", "space_group": "P6_3/mcm", "property": "the elastic constants, and the bulk, shear and Young's moduli", "method": {"name": "small strains, starting from the crystal as relaxed in optB86b-vdW", "program": "VASP 6.6.1", "run_in": "optB86b-vdW", "as_run": ["VASP strained the relaxed crystal, in optB86b-vdW."], "in_general": "The cell is strained slightly along each independent direction, its atoms are relaxed, and the elastic constants are read from the stresses, in the ground state's own method and magnetic order. The moduli are Hill's means for a dense polycrystal at 0 K. They say how a perfect crystal gives at first, and nothing of when it yields or breaks. Our DFT code, VASP or ABINIT gives the forces and stresses, and our own scripts fit the constants to them. Outside our DFT code they also relax the atoms, and they correct VASP's stress for its cutoff."}, "notes": ["VASP strained the relaxed crystal, in optB86b-vdW."], "values": {"bulk_modulus_in_GPa": 144, "shear_modulus_in_GPa": 95, "Young's_modulus_in_GPa": 233}, "structure": {"cell": {"a": 7.441, "c": 5.097}, "sites": [["Ti", "4d", "1/3", "2/3", 0], ["Ti", "6g", 0.2494, 0, 0.25], ["Si", "6g", 0.6081, 0, 0.25]], "relaxed_in": "optB86b-vdW", "starting_structure": "a measured one from the Crystallography Open Database"}, "notes_on_the_results": {"notes": ["Elastic constants in GPa (atoms relaxed under strains of about 2%, x along a and y in the plane of a and b): C₁₁ = 286, C₁₂ = 116, C₁₃ = 56.4, C₃₃ = 275, C₄₄ = 93.4.", "A polycrystal, by Hill's mean: bulk modulus 144 GPa, shear modulus 94.8 GPa, Young's modulus 233 GPa, Poisson's ratio 0.23."]}, "run_times": {"this_calculation": ["The learned potential PET-OMat, finite-difference Hessian to precondition DFT's relaxation, 4 runs (16 atoms): 10 to 11 s each on 4 vCPUs (AMD EPYC), summing to 42 s.", "VASP, optB86b-vdW relaxation in a fixed cell for the elastic constants, 4 runs (16 atoms, 704 k-points): from 7.7 min (3 steps) to 25 min (4 steps) on 32 vCPUs, summing to 65 min.", "Together these used 35 vCPU-hours."]}}